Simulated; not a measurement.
{"formula": "Cu2(OH)3Cl", "space_group": "P2_1/c", "property": "a calculation that gave no result", "of": {"calculation": "Bader's analysis"}, "method": {"name": "Bader's analysis, for the crystal as relaxed in r²SCAN+U (U = 3 eV on Cu)", "program": "dft"}, "notes": ["The remaining notes are on the crystal's structure and ground state.", "In our tests on ten oxides and oxychlorides of divalent Cu, the gap in r²SCAN with a U missed measured ones by 0.4 eV on average, and was from 1.0 too narrow to 0.4 too wide.", "r²SCAN+U can choose the wrong magnetic order, or give one to a crystal that really has none."], "caution": "The crystal's structure or ground state is in some doubt; see the notes after the results.", "structure": {"cell": {"a": 6.155, "b": 6.852, "c": 10.05, "beta": 117.01}, "sites": [["Cu", "2a", 0, 0, 0], ["Cu", "2b", 0.5, 0, 0], ["Cu", "4e", 0.0098, 0.2338, 0.2521], ["O", "4e", 0.1445, 0.5201, 0.7246], ["O", "4e", 0.2173, 0.6772, 0.4607], ["O", "4e", 0.262, 0.2089, 0.9507], ["H", "4e", 0.3023, 0.1853, 0.5224], ["H", "4e", 0.2649, 0.7099, 0.0278], ["H", "4e", 0.3225, 0.5216, 0.77], ["Cl", "4e", 0.3079, 0.5066, 0.1911]], "relaxed_in": "r²SCAN+U (U = 3 eV on Cu)", "starting_structure": "a measured one from the Crystallography Open Database"}, "ground_state": {"method": "r²SCAN+U", "program": "dft", "energy_above_hull_meV_per_atom": 0, "magnetic_order": "antiferromagnetic", "kind_of_order_is_decided_in_this_method": false}, "notes_on_the_results": {"notes": ["The DFT code has no result, since this run didn't finish.", "The remaining notes are on the crystal's structure and ground state.", "The magnetic order is undecided, since the lowest states are too close to rank with confidence.", "The gap depends on the order: in r²SCAN+U and on the same k-points, another state, with a net moment of 0.5 μB per formula unit, has a gap that is 0.10 eV narrower."]}, "run_times": {"this_calculation": ["r²SCAN+U single point with Bader charges, stopped by an error, 2 runs (36 atoms, 96 k-points, spin-polarised): 5.7 to 7.0 min each on 16 vCPUs (Intel Xeon).", "r²SCAN+U single point with Bader charges, stopped by an error (36 atoms, 96 k-points, spin-polarised): 9.8 min on 32 vCPUs (Intel Xeon).", "Together these used 8.6 vCPU-hours."]}}